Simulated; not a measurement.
{"formula": "VSb2", "space_group": "I4/mcm", "property": "core-level shift in X-ray photoemission", "of": {"line": "Sb 3d", "reference": "antimony, in space group 166"}, "method": {"name": "r²SCAN without spin–orbit coupling, with a core electron lifted to the Fermi level on one atom in a supercell of 24 atoms, and the valence electrons relaxed (ΔSCF). Our own script subtracts the reference crystal's result", "program": "VASP 6.6.1", "known_error": "Our only tests on magnets were ten lines of Fe, Co, Ni, NiO, Co₃Sn₂S₂, CuBi₂O₄ and VN (to which r²SCAN gives moments), of which divalent Cu's lay 1.5 eV below the measured one, and the others from 0.7 below to 0.4 above, while in ionic oxides without moments most lines were about 1 eV too high."}, "notes": ["A positive shift is a higher binding energy than the reference's. The initial-state part is from the level's depth in the ground state, and the screening part is positive where the hole is screened less well than in the reference. Satellites, vibrations and surfaces are left out.", "The level's depth is from the crystal's own cell, and the screening part from two runs of the supercell with the same settings, with the hole and without. There the hole's atom is a species of its own, and the others may have softer PAW files.", "The reference was calculated at its measured structure.", "The remaining notes are on the crystal's structure and ground state.", "A real form can lie above another if it is made at high pressure or temperature. DFT can also misrank two forms, as r²SCAN puts rutile above anatase, and hcp Co above bcc.", "r²SCAN can give a metal moments that are too large, or that the real one lacks, and can choose the wrong order.", "r²SCAN's large moments on V made several metals' volumes over 5% too large in our tests."], "caution": "The crystal's structure or ground state is in some doubt; see the notes after the results.", "values": {"binding_energy_from_the_fermi_level_eV": 527.99, "binding_energy_shift_eV": -0.21, "initial_state_part_eV": -0.19, "screening_part_eV": -0.01, "counted_from": "the Fermi level", "reference_counted_from": "the Fermi level"}, "structure": {"cell": {"a": 6.542, "c": 5.999}, "sites": [["V", "4a", 0, 0, 0.25], ["Sb", "8h", 0.1546, 0.6546, 0]], "relaxed_in": "r²SCAN", "starting_structure": "a measured one from the Crystallography Open Database"}, "ground_state": {"method": "r²SCAN", "program": "our DFT code", "energy_above_hull_meV_per_atom": 105, "magnetic_order": "antiferromagnetic"}, "notes_on_the_results": {"notes": ["The spins were started in the crystal's antiferromagnetic order. The reference, antimony, is calculated with no moments allowed, so any shift includes what the moments themselves do.", "The remaining notes are on the crystal's structure and ground state.", "Its volume ends 6% larger and its cell's c ends 6% longer than in the measured structure from which it began, which is beyond the usual error.", "Another structure of this formula, one built by analogy with a form of CrSb₂, in space group Pnnm, lies 50 meV per atom below the crystal."]}, "run_times": {"this_property": ["VASP, r²SCAN ground state with its core levels, 2 runs: 48 s (2 atoms, 3,584 k-points) and 20 min (12 atoms, 360 k-points, spin-polarised) on 16 vCPUs (AMD EPYC).", "VASP, r²SCAN ΔSCF core-level binding energy from a ground state and a core-hole run, 2 runs: 2.2 min (32 atoms, 3×3×3 k-mesh) and 12 min (24 atoms, 75 k-points, spin-polarised) on 16 vCPUs (AMD EPYC).", "Together these used 9.4 vCPU-hours.", "Its runs, timed or not, include those on its reference."]}}